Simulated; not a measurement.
{"formula": "InVO4", "space_group": "C2/m", "property": "infrared spectrum", "method": {"name": "r²SCAN, from the harmonic vibrations at Γ and the Born charges", "program": "dft", "known_error": "In our tests of r²SCAN on 200 measured infrared and Raman lines of 41 crystals, half of the frequencies were within 1.6% and nine in ten within 7%, soft ones worst, but no intensity was compared with a measurement."}, "notes": ["By symmetry, the optical modes are 19Ag + 17Bg, seen in Raman spectra alone; and 14Au + 19Bu, seen in infrared spectra alone.", "The lines are at their harmonic, transverse frequencies. Stability away from Γ wasn't calculated. Only some are described one by one, mostly the strongest. Intensities are areas, averaged over directions and for a mole of the formula as it's written. A relative one has the largest as 100, and is null where symmetry forbids the line. Brackets give the direction of the field that is absorbed. Only the main shares of the kinetic energy are given. A line with no motion named may still stretch bonds.", "The remaining notes are on the crystal's structure and ground state.", "A real form can lie above another if it is made at high pressure or temperature. DFT can also misrank two forms, as r²SCAN puts rutile above anatase, and hcp Co above bcc.", "In our tests on thirteen oxides of pentavalent V, the gap in r²SCAN was from 13% narrower than the measured one to 30% wider, and more often wider."], "caution": "Some of these results are doubtful; see the notes after them.", "values": {"infrared_active_lines": 33, "strongest_line_cm-1": 620, "its_intensity_km_per_mol": 983, "total_intensity_km_per_mol": 5204, "highest_polar_longitudinal_frequency_cm-1": 1054, "lines": [{"frequency_cm-1": 42, "symmetry": "Bg", "relative_intensity": null, "raman_active": true, "kinetic_energy": "In 52%, O 40%"}, {"frequency_cm-1": 259, "symmetry": "Bu (⊥ b)", "relative_intensity": 25, "raman_active": false, "kinetic_energy": "O 64%, In 30%"}, {"frequency_cm-1": 479, "symmetry": "Bu (⊥ b)", "relative_intensity": 26, "raman_active": false, "kinetic_energy": "O 87%", "motion": "bends VO₄ groups"}, {"frequency_cm-1": 620, "symmetry": "Bu (⊥ b)", "relative_intensity": 100, "raman_active": false, "kinetic_energy": "O 69%, V 30%", "motion": "stretches V–O antisymmetrically"}, {"frequency_cm-1": 745, "symmetry": "Au (∥ b)", "relative_intensity": 23, "raman_active": false, "kinetic_energy": "O 80%, V 20%", "motion": "stretches V–O"}, {"frequency_cm-1": 755, "symmetry": "Bu (⊥ b)", "relative_intensity": 29, "raman_active": false, "kinetic_energy": "O 73%, V 27%", "motion": "stretches V–O antisymmetrically"}, {"frequency_cm-1": 898, "symmetry": "Bu (⊥ b)", "relative_intensity": 42, "raman_active": false, "kinetic_energy": "O 69%, V 31%", "motion": "stretches V–O antisymmetrically"}, {"frequency_cm-1": 964, "symmetry": "Bu (⊥ b)", "relative_intensity": 78, "raman_active": false, "kinetic_energy": "O 75%, V 25%", "motion": "stretches V–O antisymmetrically"}, {"frequency_cm-1": 969, "symmetry": "Au (∥ b)", "relative_intensity": 92, "raman_active": false, "kinetic_energy": "O 76%, V 24%", "motion": "stretches V–O antisymmetrically"}, {"frequency_cm-1": 975, "symmetry": "Ag", "relative_intensity": null, "raman_active": true, "kinetic_energy": "O 95%", "motion": "stretches V–O"}], "all_absorbing_lines_cm-1": [71, 85, 108, 140, 145, 156, 161, 165, 199, 234, 259, 263, 275, 298, 308, 318, 325, 335, 352, 361, 386, 394, 404, 463, 479, 620, 745, 755, 898, 937, 964, 968, 969], "their_relative_intensities": [0, 0, 1, 2, 5, 6, 4, 8, 5, 6, 25, 8, 3, 0, 2, 1, 4, 6, 1, 3, 4, 0, 1, 21, 26, 100, 23, 29, 42, 1, 78, 21, 92]}, "structure": {"cell": {"a": 10.306, "b": 9.429, "c": 7.058, "beta": 104.82}, "sites": [["In", "4g", 0, 0.1875, 0], ["In", "4i", 0.2112, 0, 0.3684], ["V", "4h", 0, 0.252, 0.5], ["V", "4i", 0.2732, 0, 0.905], ["O", "4i", 0.1412, 0, 0.0388], ["O", "4i", 0.2066, 0, 0.6622], ["O", "8j", 0.0479, 0.1553, 0.313], ["O", "8j", 0.1324, 0.3498, 0.6078], ["O", "8j", 0.1402, 0.3512, 0.027]], "relaxed_in": "r²SCAN", "starting_structure": "a calculated one from the Materials Project"}, "ground_state": {"method": "r²SCAN", "program": "dft", "energy_above_hull_meV_per_atom": 24, "magnetic_order": "none"}, "notes_on_the_results": {"notes": ["The second strongest line, at 969 cm⁻¹, is 92% as strong as the strongest, so a small error could make them change places.", "The Born charges, as means over directions and each element's atoms, are 4.09 for In, 3.72 for V and −1.95 for O.", "The remaining notes are on the crystal's structure and ground state.", "The crystal lies 24 meV per atom above another structure of this formula, a measured one (COD 2106117) in space group Cmcm."]}, "run_times": {"this_property": ["r²SCAN DFPT Γ-point phonons, permittivity and Born charges with their ground state (24 atoms, 36 k-points): 14 min on 16 vCPUs (AMD EPYC)."]}}